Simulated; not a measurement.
{"formula": "Ag2MgSiSe3S", "space_group": "Cm", "property": "point defect", "of": {"defect": "interstitial H"}, "method": {"name": "r²SCAN supercell at one k-point, searched from several starting structures in PBEsol, corrected for its size, and set against HSE06's band edges", "program": "VASP 6.6.1, with our DFT code for the band edges and the permittivity, and pydefect 0.10.1 for the correction", "known_error": "Hydrogen's levels were 0.07 eV from measured ones on average in eight semiconductors; formation energies were 0.5 eV off for Schottky and Frenkel pairs, nearly all in halides, and a like calculation of neutral oxygen vacancies was 0.8 eV off."}, "notes": ["Charges from +1 to −1 were calculated, in a supercell of 48 atoms whose images lie 10.8 Å apart. There, at one mean-value k-point, away from Γ, VASP relaxed twelve defect structures with PBEsol, and then, with r²SCAN, the best at each charge that the defect held. A relaxation stops, often at its first step in the second functional, once it is predicted to gain under 4 meV more in the first or 8 meV in the second, and that gain is counted. One that runs out of steps may have up to 50 meV left. The size correction (after Kumagai and Oba) uses a static permittivity of 8.3 to 8.6 by axis.", "H₂ is taken as no richer than at 1000 K and 1 bar, and all else is at 0 K. Steam and hydrogen's other gaseous compounds are counted only as solids at 0 K, so in a crystal that hydrogen reduces easily the true formation energy is higher.", "Only its likeliest places were calculated, so a lower one may have been missed. Only the nearest neighbours are listed, so longer bonds may be left out.", "The remaining notes are on the crystal's structure and ground state.", "r²SCAN puts Cu's and Ag's filled d levels too high, so such a compound's gap is typically 0.6 to 1.1 eV too narrow, and can close."], "values": {"host_band_gap_eV": 1.9, "stable_charges": [1, -1], "transition_levels": [{"charges": "+1/-1", "above_valence_band_eV": 1.1, "below_conduction_band_eV": 0.8}], "formation_energy_with_fermi_level_at_valence_band_top_eV": {"+1": 0.72, "0": 2.58, "-1": 2.93}, "formation_energy_with_fermi_level_in_mid_gap_eV": 1.67, "growth_for_these_energies": {"favours_the_defect": "most", "chemical_potentials_from_elements_at_0_K_eV": {"H": -0.71}, "in_equilibrium_with": ["H₂ gas at 1000 K and 1 bar"]}}, "structure": {"cell": {"a": 7.998, "b": 8.095, "c": 7.183, "beta": 123.52}, "sites": [["Ag", "4b", 0, 0.2327, 0], ["Mg", "2a", 0.4898, 0, 0.482], ["Si", "2a", 1.0006, 0, 0.4858], ["Se", "2a", 0.6573, 0, 0.2548], ["Se", "4b", 0.1082, 0.2273, 0.7121], ["S", "2a", 0.1167, 0, 0.2787]], "relaxed_in": "r²SCAN", "starting_structure": "a calculated one from the Open Quantum Materials Database"}, "ground_state": {"method": "r²SCAN", "program": "our DFT code", "energy_above_hull_meV_per_atom": 54, "magnetic_order": "none"}, "notes_on_the_results": {"notes": ["Aligned by the mean electrostatic potential, HSE06's valence-band top lies 0.41 eV below r²SCAN's, and its conduction-band bottom 0.16 eV above r²SCAN's, whose gap is 1.34 eV with the supercell's settings. Unless it is said below, a deep level stays put while those edges move, so its depth changes by that edge's shift.", "The level (+1/−1) takes more than one electron at once (negative U), and there the charge 0 lies 0.76 eV higher.", "At a charge of +1, it has 1 S at 1.37 Å, and one Ag atom has moved 1.0 Å away from it. At a charge of −1, it has 1 Si at 1.53 Å."]}, "run_times": {"this_property": ["Our DFT code, r²SCAN single point (8 atoms, 60 k-points): 12 s on 4 vCPUs (AMD EPYC).", "Our DFT code, HSE06 single point with band energies (8 atoms, 75 k-points, bands at 1 k-point): 1.7 min on 16 vCPUs (AMD EPYC).", "Our DFT code, r²SCAN single point with band energies (8 atoms, 100 k-points, bands at 4 k-points): 18 s on 4 vCPUs (AMD EPYC).", "Our DFT code, r²SCAN DFPT Γ-point phonons, permittivity and Born charges with their ground state (8 atoms, 128 k-points, further k-points of its own for the field's response): 88 s on 16 vCPUs (AMD EPYC).", "pydefect, finite-size charge corrections, 13 runs: 2 to 3 s each on 4 vCPUs, summing to 30 s.", "Its runs, timed or not, include those on the perfect crystal, and any on an element, but not those behind its hull of competing phases."]}}